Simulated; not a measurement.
{"formula": "PdCuAl2", "space_group": "P4/mmm", "property": "orbital make-up of the electronic states", "method": {"name": "r²SCAN, with Löwdin's projections of the states", "program": "our DFT code", "known_error": "In our tests on 61 crystals, our DFT code and VASP agreed within 0.05 eV on a centre and 1 point on a share nine times in ten, but another choice of orbitals often changes a share by 10 to 60% of itself, and typically moves a centre by 0.1 eV, or by 0.3 for an early metal's d and 0.7 for a metal's p."}, "notes": ["Our DFT code projects the states on free atoms' orbitals, made orthogonal by Löwdin's method, and our own script averages over energy, so counts and shares are approximate.", "A shell's centre is the mean energy of the middle 80% of its filled states, over all its element's atoms, and its marks are the means around their 10% and 90% points. Its count includes its share of the bonds, so a formally empty shell has one too.", "Energies are from the Fermi level, and states are counted down to −12 eV, or −17 for Al 3p. A shell may have gaps between its marks, so its centre is a mean and needn't be a level. Weight in a distant band can pull a mark far out, and the centre too.", "Densities of states are of both spins, and are converged to about 5%, except beside narrow peaks and in dips. Those at the Fermi level are averaged over about 0.1 eV, so beside a steep edge they take in its tail.", "The rest of the states lies in shells that aren't named, such as most elements' outer s, or in no orbital, as between the atoms. Most metals' empty p shells aren't projected on, so their neighbours' counts and shares take in part of that weight."], "structure": {"cell": {"a": 4.212, "c": 3.066}, "sites": [["Pd", "1a", 0, 0, 0], ["Cu", "1c", 0.5, 0.5, 0], ["Al", "2e", 0, 0.5, 0.5]], "relaxed_in": "r²SCAN", "starting_structure": "a calculated one from the Alexandria database"}, "values": {"filled_shells": {"Pd 4d": {"electrons_per_atom": 9.4, "centre_eV": -4.56, "lower_mark_eV": -6.4, "upper_mark_eV": -2.6}, "Cu 3d": {"electrons_per_atom": 9.7, "centre_eV": -4.05, "lower_mark_eV": -5.3, "upper_mark_eV": -3.1}, "Al 3p": {"electrons_per_atom": 2.4, "centre_eV": -4.49, "lower_mark_eV": -8.5, "upper_mark_eV": -0.9}}, "states_at_the_fermi_level_per_eV_per_atom": 0.2, "mean_states_per_eV_per_atom_in_ranges_from_the_fermi_level": {"−1.5 to 0 eV": 0.28, "−0.3 to 0 eV": 0.22, "0 to 0.3 eV": 0.19, "0 to 1.5 eV": 0.19}, "shares_at_the_fermi_level_percent": {"Al 3p": 55, "Pd 4d": 14, "Cu 3d": 7, "the rest": 23}, "states_at_the_fermi_level_per_eV_per_atom_of_its_element": {"Pd 4d": 0.11, "Cu 3d": 0.057, "Al 3p": 0.22}}, "ground_state": {"method": "r²SCAN", "program": "our DFT code", "energy_above_hull_meV_per_atom": 19, "magnetic_order": "none"}, "notes_on_the_results": {"notes": ["Within 1.5 eV of the Fermi level the density of states, per eV and atom and averaged over about 0.1 eV, is highest (0.38) at the lower end of that range. Within 1.5 eV of the Fermi level it is lowest (0.16) at +0.70 eV."]}, "run_times": {"this_property": ["Our DFT code, r²SCAN single point with density of states (4 atoms, 972 k-points, 5,376-point k-mesh for the density of states): 16 s on 4 vCPUs (AMD EPYC)."]}}